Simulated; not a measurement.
{"formula": "TlScCl4", "space_group": "P2/c", "property": "refractive index and optical absorption", "method": {"name": "r²SCAN+rVV10 by independent particles, moved to HSE06's gap, without excitons, local fields, phonons or spin–orbit coupling", "program": "dft", "known_error": "In our tests on 54 crystals with direct gaps over 1.2 eV, it missed the refractive index measured below the gap by 3% on average, while Abbe numbers were about a quarter too high, and absorption near the edge was often only half the measured."}, "notes": ["If p, d or f levels of Tl form a band edge, spin–orbit coupling mixes them, which can brighten a weak or forbidden transition, though not one that parity forbids, and can shrink the spread between polarisations.", "The onsets rest on HSE06's gap, which is too narrow in such halides, and leave out excitons, which lower a real edge and so take back part of that error. In our tests on five, that gap lay from 1.5 eV under the measured edge of absorption to 0.3 above it.", "In our tests on five halides of Tl or Pb, HSE06's gap with the coupling was 0.4 to 1.0 eV narrower than the measured one.", "Coordinates of k are in the reciprocal axes of the conventional cell.", "The remaining notes are on the crystal's structure and ground state.", "The gap of a halide in r²SCAN+rVV10 is typically 25 to 35% too narrow, by our tests."], "caution": "Some of these results are doubtful; see the notes after them.", "values": {"refractive_index_at_long_wavelengths": 1.88, "electronic_permittivity": 3.54, "refractive_index_at_589_nm": 1.93, "refractive_index_at_589_nm_by_polarisation": {"at 40° from c": 1.88, "along b": 1.96, "at 34° from a": 1.96}, "birefringence_at_long_wavelengths": 0.066, "birefringence_at_589_nm": 0.078, "abbe_number": 24, "onset_of_direct_absorption_at_1_per_μm_eV": 4.57, "onset_above_band_gap_eV": 0.12, "onset_of_direct_absorption_at_10_per_μm_eV": 4.89, "direct_absorption_at_589_nm_per_μm": 0, "efficiency_of_an_ideal_solar_cell_0.5_μm_thick_by_direct_absorption_percent": 0.0}, "structure": {"cell": {"a": 6.504, "b": 8.602, "c": 6.276, "beta": 83.75}, "sites": [["Tl", "2e", 0, 0.1364, 0.25], ["Sc", "2f", 0.5, 0.633, 0.25], ["Cl", "4g", 0.2724, 0.1735, 0.6332], ["Cl", "4g", 0.2821, 0.4153, 0.0964]], "relaxed_in": "r²SCAN+rVV10", "starting_structure": "a calculated one, made by putting other elements into a structure from the Materials Project or the Crystallography Open Database and relaxing it with the learned potential PET-OMat"}, "ground_state": {"method": "r²SCAN+rVV10", "program": "dft", "energy_above_hull_meV_per_atom": 47, "magnetic_order": "none"}, "notes_on_the_results": {"notes": ["Every transition is moved up by 0.90 eV, which makes the least direct gap 4.54 eV, as in HSE06. The band gap in HSE06 is 4.46 eV, and without phonons nothing is absorbed between the two.", "The transition across r²SCAN+rVV10's least direct gap, at the zone-boundary point k = (0.5, 0.5, 0), is weak: its Kane energy 2|p|²/m is 0.54 eV, as a mean over polarisations. The first transition at that point whose mean Kane energy is 1 eV or more lies 1.06 eV higher.", "Some polarisation reaches 1 per μm at 4.54 eV, and at 4.78 eV all of them do, a spread of 0.24 eV. The first polarisation lies at 39° from c and the last at 47° from a, 88° apart.", "Up to 12 eV, the mean ε₂, smoothed by 0.1 eV, has peaks of 4.9 at 6.3 eV and 4.9 at 7.4 eV.", "Spin–orbit coupling, which is left out, narrows the least direct gap by 0.12 eV, and may move the onsets by as much.", "The remaining notes are on the crystal's structure and ground state.", "Another structure of this formula, one built by analogy with a form of NaScCl₄, in space group Pbcn, lies 13 meV per atom below the crystal."]}, "run_times": {"this_property": ["HSE06 single point with band energies (12 atoms, 20 k-points, bands at 9 k-points): 17 s on 16 vCPUs (Intel Xeon).", "r²SCAN+rVV10 single point with independent-particle optics (12 atoms, 60 k-points, 124 bands, k·p interpolation between the k-points): 1.7 min on 4 vCPUs (Intel Xeon).", "r²SCAN+rVV10 single point with independent-particle optics (12 atoms, 60 k-points, 1 k-point for the optics, 41 empty bands): 54 s on 4 vCPUs (Intel Xeon).", "Together these used 15 vCPU-minutes."]}}